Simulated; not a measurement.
{"formula": "NiGaIO6", "space_group": "P-31c", "property": "altermagnetism and spin splitting", "method": {"name": "r²SCAN", "program": "dft", "known_error": "Its classing of a given order agreed with a second analysis for all 137 antiferromagnets in our tests, and r²SCAN overstated the largest splitting by 40% in the one metal that we set against photoemission (Yang et al., arXiv:2405.12575)."}, "notes": ["In the calculated order, spins are opposed in all of the Ni–Ni pairs at 4.41 Å and in none at 5.00 Å. The real crystal's pattern can be another.", "The remaining notes are on the crystal's structure and ground state.", "r²SCAN can choose the wrong magnetic order, or give one to a crystal that really has none."], "caution": "The crystal's structure or ground state is in some doubt; see the notes after the results.", "structure": {"cell": {"a": 5.005, "c": 8.828}, "sites": [["Ni", "2b", 0, 0, 0], ["Ga", "2c", "1/3", "2/3", 0.25], ["I", "2d", "2/3", "1/3", 0.25], ["O", "12i", 0.0128, 0.3588, 0.6319]], "relaxed_in": "r²SCAN", "starting_structure": "a calculated one from the Alexandria database"}, "values": {"is_altermagnet": true, "largest_spin_moment_within_a_sphere_μB": 1.7, "wave_type": "g", "mean_splitting_in_the_top_1_eV_of_filled_states_eV": 0.019, "mean_splitting_in_the_bottom_1_eV_of_empty_states_eV": 0.029, "largest_splitting_in_those_filled_states_eV": 0.131, "is_clearly_below_other_sorts_of_order": true, "best_other_order_less_best_altermagnet_meV_per_magnetic_atom": 3.9}, "ground_state": {"method": "r²SCAN", "program": "dft", "energy_above_hull_meV_per_atom": 30, "magnetic_order": "antiferromagnetic"}, "notes_on_the_results": {"notes": ["It is an altermagnet, of g-wave type. No translation or inversion takes one spin's atoms to the other's, but a twofold rotation does. So the two spins' bands are split, with a sign that changes across four surfaces through Γ. Of the orders that were searched, the best that isn't an altermagnet lies 3.9 meV per Ni higher. That compares the best order of each sort on the structure and k-points of the search's rougher runs, and so leaves out what each gains by relaxing. An order that alternates from cell to cell is no altermagnet. For each of the 3 distinct ways to double the cell, the one that is most like this order was also run, with no atom moved from this order's own relaxed structure. The lowest of those, which alternates across the (001) planes, lies 5.4 meV per Ni higher. The energy that is given for the best other order counts the lowest of the doubled cells too.", "The splittings leave out spin–orbit coupling, and are between each band and the same band of the other spin at its k-point. A mean splitting is over a mesh of 1,009 k-points that is skewed to keep off the planes where symmetry allows no splitting. The largest splitting found in the top 1 eV of the filled states is 0.13 eV, between −0.84 and −0.71 eV from the valence top, at a point near k = (0.25, 0.14, 0.22). Bands are paired in order of energy, which understates a splitting where they cross. Here k is in the reciprocal axes of the conventional cell.", "The remaining notes are on the crystal's structure and ground state.", "Without a U, the gap in r²SCAN of a compound with moments on an open d shell can be several times too narrow."]}, "run_times": {"this_property": ["r²SCAN single point with band energies (18 atoms, 320 k-points, bands at 504 k-points, spin-polarised): 69 s on 16 vCPUs (Intel Xeon).", "r²SCAN single point, 4 runs (spin-polarised): from 15 s (18 atoms, 144 k-points) to 43 s (36 atoms, 72 k-points) on 16 vCPUs (Intel Xeon), summing to 2.0 min.", "Together these used 51 vCPU-minutes."]}}